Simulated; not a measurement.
{"formula": "TeO2", "space_group": "Pnma", "property": "electronic permittivity and Born charges", "method": {"name": "HSE06 perturbation theory, with the ions held, on the structure from r²SCAN+rVV10", "program": "dft", "known_error": "In our tests of HSE06 on 19 crystals without moments, the electronic permittivity was typically 2% from the measured one, and at worst 35% too low."}, "notes": ["The indices and the reflectance, at normal incidence, hold well below the gap and above the vibrations, and the polarisability is by Clausius and Mossotti's relation. A single permittivity is a mean over directions, and the single index and the reflectance follow from the mean electronic permittivity. The principal indices are listed lowest first, and the birefringence is their spread.", "Tensors have x along a and y in the plane of a and b, and a Born tensor is that of the atom at its site's listed position, with a row for each direction of the field. An element's sites are numbered in the structure's order.", "The structure's stability wasn't tested in HSE06.", "The values leave out spin–orbit coupling.", "The remaining notes are on the crystal's structure and ground state.", "The gap in r²SCAN+rVV10 is typically 20 to 30% too narrow, by our tests."], "values": {"electronic_permittivity": 4.96, "refractive_index": 2.23, "principal_refractive_indices": [1.877, 2.34, 2.426], "birefringence": 0.549, "reflectance_below_the_gap": 0.145, "electronic_polarisability_Å3_per_formula_unit": 5.77, "electronic_permittivity_tensor": [[5.48, 0, 0], [0, 5.89, 0], [0, 0, 3.52]], "born_charges_e": [{"site": "Te", "mean": 4.85, "tensor": [[5.32, 0, -0.15], [0, 6.57, 0], [-0.06, 0, 2.66]]}, {"site": "O1", "mean": -2.73, "tensor": [[-2.83, 0, 0.95], [0, -4.42, 0], [0.2, 0, -0.94]]}, {"site": "O2", "mean": -2.12, "tensor": [[-2.49, 0, 0.96], [0, -2.15, 0], [0.06, 0, -1.72]]}]}, "measured": ["Measured on TeO2 (alpha, tetragonal paratellurite, P41212): electronic permittivity 5.38 (single crystal, along c, 300 K, FT-IR reflectance).", "Measured on TeO2 (paratellurite, P41212): refractive index 2.41 (single crystal).", "Measured on TeO2 (P41212): refractive index 2.37 (single crystal).", "Measured on TeO2 (phase not stated): refractive index 2.279 (linear index).", "Measured on TeO2 (tellurite, Pbca): size of the birefringence 0.35 (single crystal, at 671 nm)."], "structure": {"cell": {"a": 5.367, "b": 3.901, "c": 8.111}, "sites": [["Te", "4c", 0.2408, 0.25, 0.0697], ["O", "4c", 0.3827, 0.25, 0.5123], ["O", "4c", 0.4177, 0.25, 0.875]], "relaxed_in": "r²SCAN+rVV10", "starting_structure": "a calculated one from the Alexandria database"}, "ground_state": {"method": "r²SCAN+rVV10", "program": "dft", "energy_above_hull_meV_per_atom": 69, "magnetic_order": "none"}, "notes_on_the_results": {"notes": ["The remaining notes are on the crystal's structure and ground state.", "The crystal lies 69 meV per atom above another structure of this formula, a measured one (COD 1530871) in space group P4_32_12, whose strongest bonds, judged by their lengths, form a three-dimensional network."]}, "run_times": {"this_property": ["HSE06 single point (12 atoms, 18 k-points): 6 s on 16 vCPUs (AMD EPYC).", "HSE06 DFPT permittivity and Born charges with their ground state (12 atoms, 18 k-points, further k-points of its own for the field's response): 63 s on 16 vCPUs (AMD EPYC).", "Together these used 18 vCPU-minutes."]}}